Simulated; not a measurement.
{"formula": "C14N4Cl4F6", "space_group": "P-1", "property": "spin–orbit splittings at the band edges", "method": {"name": "r²SCAN with spin–orbit coupling", "program": "dft", "known_error": "In our tests on 11 semiconductors with no atom heavier than tellurium, r²SCAN's split-off energies were typically 5% under the measured ones (in Carrier and Wei, arXiv:cond-mat/0403409), while its gaps are usually too narrow, and its spin splittings have had only one test against measurement (Sakano et al., arXiv:1205.3005)."}, "notes": ["The bands, and so the gap, were made self-consistent with spin–orbit coupling, with no atom moved.", "The crystal has an inversion, which with time reversal keeps every level twofold, so no band's spins are split.", "Coordinates of k are in the reciprocal axes of the conventional cell.", "The remaining notes are on the crystal's structure and ground state.", "In a crystal of molecules, the gap in r²SCAN+rVV10 was typically 35 to 45% narrower than by G₀W₀ in our tests."], "values": {"r²SCAN_gap_without_the_coupling_eV": 2.11, "r²SCAN_gap_with_the_coupling_eV": 2.11, "valence_top_at": "near k = (0.5, 0.5, 0.33)", "conduction_bottom_at": "Γ", "valence_spin_splitting_meV": 0, "valence_spin_splitting_coefficient_α_eV_Å": 0, "conduction_spin_splitting_meV": 0, "conduction_spin_splitting_coefficient_α_eV_Å": 0}, "structure": {"cell": {"a": 4.934, "b": 7.949, "c": 9.805, "alpha": 80.75, "beta": 83.27, "gamma": 77.14}, "sites": [["C", "2i", 0.0097, 0.4457, 0.4496], ["C", "2i", 0.0465, 0.2407, 0.2597], ["C", "2i", 0.06, 0.1319, 0.1436], ["C", "2i", 0.144, 0.6874, 0.5316], ["C", "2i", 0.1851, 0.4646, 0.3263], ["C", "2i", 0.3226, 0.7079, 0.4054], ["C", "2i", 0.3441, 0.5999, 0.3062], ["N", "2i", 0.1258, 0.7904, 0.629], ["N", "2i", 0.2038, 0.3595, 0.2308], ["Cl", "2i", 0.4419, 0.3798, 0.8415], ["Cl", "2i", 0.4908, 0.1323, 0.6169], ["F", "2i", 0.037, 0.0133, 0.8125], ["F", "2i", 0.0962, 0.774, 0.957], ["F", "2i", 0.3204, 0.0867, 0.0873]], "relaxed_in": "r²SCAN+rVV10", "starting_structure": "a measured one from the Crystallography Open Database"}, "ground_state": {"method": "r²SCAN+rVV10", "program": "dft", "energy_above_hull_meV_per_atom": 135, "magnetic_order": "none"}, "notes_on_the_results": {"notes": ["Without the coupling, neither edge is a threefold level that lies clear of the other bands, so no split-off energy is given."]}, "run_times": {"this_property": ["r²SCAN single point (28 atoms, 24 k-points): 12 s on 4 vCPUs (AMD EPYC).", "r²SCAN single point (28 atoms, 112 k-points): 10 s on 16 vCPUs (AMD EPYC).", "r²SCAN single point with band energies, 2 runs (28 atoms, 24 k-points): 12 s (bands at 115 k-points) and 12 s (bands at 58 k-points) on 16 vCPUs (AMD EPYC).", "r²SCAN+SOC single point with band energies (28 atoms, 24 k-points, with a search for the band edges over many further k-points): 17 s on 16 vCPUs (AMD EPYC).", "Together these used 14 vCPU-minutes."]}}